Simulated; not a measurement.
{"formula": "AsS2", "space_group": "P2_1", "property": "point defect", "of": {"defect": "Cl on S's site", "site": ["S", "2a", 0.3191, 0.5065, 0.4359]}, "method": {"name": "HSE06 supercell at one k-point, with the atoms held where r²SCAN+rVV10 left them after a search in PBEsol, and corrected for its size", "program": "VASP 6.6.1, with our DFT code for the band gap and the permittivities, and pydefect 0.10.1 for the correction", "known_error": "Twenty donors' levels were 0.13 eV from measured ones on average, but the eight deeper than 0.1 eV were 0.3 off and the worst 1.2."}, "notes": ["Only the nearest neighbours are listed, so longer bonds may be left out.", "The remaining notes are on the crystal's structure and ground state.", "The gap in r²SCAN+rVV10 is typically 20 to 30% too narrow, by our tests."], "caution": "The crystal's structure or ground state is in some doubt; see the notes after the results.", "structure": {"cell": {"a": 7.154, "b": 10.007, "c": 7.922, "beta": 106.16}, "sites": [["As", "2a", 0.0355, 0, 0.3759], ["As", "2a", 0.1107, 0.5092, 0.1562], ["As", "2a", 0.2676, 0.2839, 0.9375], ["As", "2a", 0.4055, 0.2906, 0.4684], ["S", "2a", 0.0509, 0.2848, 0.6594], ["S", "2a", 0.0532, 0.2877, 0.1117], ["S", "2a", 0.237, 0.9742, 0.6592], ["S", "2a", 0.2693, 0.0007, 0.2194], ["S", "2a", 0.3186, 0.5054, 0.9783], ["S", "2a", 0.3191, 0.5065, 0.4359], ["S", "2a", 0.3616, 0.7885, 0.6858], ["S", "2a", 0.3957, 0.8154, 0.2457]], "relaxed_in": "r²SCAN+rVV10", "starting_structure": "a calculated one from the Materials Project"}, "values": {"host_band_gap_eV": 2.06, "stable_charges": [1, -1], "transition_levels": [{"charges": "+1/-1", "above_valence_band_eV": 1.14, "below_conduction_band_eV": 0.92}]}, "ground_state": {"method": "r²SCAN+rVV10", "program": "our DFT code", "energy_above_hull_meV_per_atom": 18, "magnetic_order": "none"}, "notes_on_the_results": {"notes": ["Charges from +1 to −1 were calculated, in a supercell of 72 atoms whose images lie 10.0 Å apart. There, at one mean-value k-point, away from Γ, VASP relaxed eleven defect structures with PBEsol, and then, with r²SCAN+rVV10, the best at each charge that the defect held. A relaxation stops, often at its first step in the second functional, once it is predicted to gain under 4 meV more in the first or 8 meV in the second, and that gain is counted. One that runs out of steps may have up to 50 meV left. The size correction (after Kumagai and Oba) uses a static permittivity of 7.4 to 13.7 by axis. Of three sites it is on the one that is lowest at a charge of +1, by 0.03 and 0.53 eV in PBEsol. Its other charges were started only there, and on another site its levels may differ. Of the eight sites that S has, only three were calculated.", "VASP then ran HSE06 on three of the defect's structures and on the perfect cell, with the atoms held. Those are the states that were stable in r²SCAN or might become so, and the hybrid hasn't tested any other charge. The valence-band top is the perfect cell's highest level, moved by r²SCAN's step from its k-point to the true top, and the gap of 2.1 eV is HSE06's by our DFT code.", "As the Fermi level rises through the gap, the defect's charge goes from +1 to −1. (+1/−1) lies 1.14 eV above the valence-band top and 0.92 eV below the conduction-band bottom. It takes more than one electron at once (negative U), and there the charge 0 lies 0.35 eV higher.", "Counting from the valence-band top, the study from r²SCAN+rVV10's energies, in the same gap, has (+1/−1) at 1.11 eV.", "At a charge of +1, it has 1 As at 2.22 Å, where S had 2 As at 2.24 to 2.30 Å, and one As atom has moved 0.8 Å away from the defect's site. At a charge of −1, it has 1 As at 2.21 Å, where S had 2 As at 2.24 to 2.30 Å, and lies 0.3 Å off the site, and one S atom has moved 0.8 Å towards the defect's site.", "The remaining notes are on the crystal's structure and ground state.", "Only estimates put some other structures of this formula higher, so one may still be lower. They rest partly on a stored DFT result in ABINIT's r²SCAN, shifted by a fit to the scale of our DFT code's r²SCAN+rVV10, and partly on a structure that a learned potential relaxed, and DFT didn't."]}, "run_times": {"this_property": ["Our DFT code, r²SCAN single point (24 atoms, 20 k-points): 17 s on 4 vCPUs (AMD EPYC).", "Our DFT code, r²SCAN single point (24 atoms, 72 k-points): 19 s on 16 vCPUs (AMD EPYC).", "Our DFT code, r²SCAN single point with band energies, 2 runs (24 atoms): 12 s (40 k-points, bands at 4 k-points) and 29 s (20 k-points, bands at 69 k-points) on 16 vCPUs (AMD EPYC).", "Our DFT code, r²SCAN single point with band energies (24 atoms, 20 k-points, bands at 5 k-points): 25 s on 4 vCPUs (AMD EPYC).", "Our DFT code, HSE06 single point (24 atoms, 36 k-points): 2.6 min on 32 vCPUs (AMD EPYC).", "Our DFT code, r²SCAN DFPT Γ-point phonons, permittivity and Born charges with their ground state (24 atoms, 40 k-points, 40-point k-mesh for the density and further k-points of its own for the field's response): 3.9 min on 16 vCPUs (AMD EPYC).", "pydefect, finite-size charge corrections, 12 runs: 2 to 4 s each on 4 vCPUs, summing to 37 s.", "Its runs, timed or not, include those on the perfect crystal, and the semilocal search for the defect's structures."]}}